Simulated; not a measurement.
{"formula": "Ba3Al3As5", "space_group": "R-3c", "property": "electric field gradients and quadrupole couplings", "method": {"name": "r²SCAN+rVV10", "program": "dft", "known_error": "In our tests on 74 crystals, 83 quadrupole couplings of various elements lay typically 10% from the measured ones, and within 25% four times in five, though small ones can be far off."}, "notes": ["The gradients are for atoms at rest. Vzz is the tensor's principal value of largest size. A coupling is the size of eQVzz/h, for the isotope's tabulated quadrupole moment Q (Stone, IAEA, INDC(NDS)-0833, 2021). A site's number counts its element's sites in the structure's order.", "The remaining notes are on the crystal's structure and ground state.", "The gap in r²SCAN+rVV10 is typically 20 to 30% too narrow, by our tests."], "values": {"sites": {"Ba1": {"Vzz_1e21_V_per_m2": -2.18, "asymmetry": 0.0, "isotope": "137Ba", "quadrupole_coupling_size_MHz": 12.5, "highest_NQR_line_MHz": 6.23}, "Ba2": {"Vzz_1e21_V_per_m2": 6.88, "asymmetry": 0.0, "isotope": "137Ba", "quadrupole_coupling_size_MHz": 39.3, "highest_NQR_line_MHz": 19.6}, "Ba3": {"Vzz_1e21_V_per_m2": -7.17, "asymmetry": 0.55, "isotope": "137Ba", "quadrupole_coupling_size_MHz": 40.9, "highest_NQR_line_MHz": 21.5}, "Al1": {"Vzz_1e21_V_per_m2": 0.91, "asymmetry": 0.27, "isotope": "27Al", "quadrupole_coupling_size_MHz": 3.24, "highest_NQR_line_MHz": 0.959}, "Al2": {"Vzz_1e21_V_per_m2": 1.61, "asymmetry": 0.7, "isotope": "27Al", "quadrupole_coupling_size_MHz": 5.71, "highest_NQR_line_MHz": 1.59}, "As1": {"Vzz_1e21_V_per_m2": -7.78, "asymmetry": 0.35, "Vzz_axis": "at 81° to its shortest bond (to Al)", "isotope": "75As", "quadrupole_coupling_size_MHz": 58.5, "highest_NQR_line_MHz": 29.8}, "As2": {"Vzz_1e21_V_per_m2": -8.06, "asymmetry": 0.77, "Vzz_axis": "at 86° to its shortest bond (to Al)", "isotope": "75As", "quadrupole_coupling_size_MHz": 60.6, "highest_NQR_line_MHz": 33.2}, "As3": {"Vzz_1e21_V_per_m2": -5.51, "asymmetry": 0.43, "Vzz_axis": "at 34° to its shortest bond (to Al)", "isotope": "75As", "quadrupole_coupling_size_MHz": 41.4, "highest_NQR_line_MHz": 21.3}}}, "structure": {"cell": {"a": 14.969, "c": 29.713}, "sites": [["Ba", "6a", 0, 0, 0.25], ["Ba", "12c", 0, 0, 0.1017], ["Ba", "36f", 0.0243, 0.472, 0.3272], ["Al", "18e", 0.271, 0, 0.25], ["Al", "36f", 0.0315, 0.4767, 0.0489], ["As", "18e", 0.6306, 0, 0.25], ["As", "36f", 0.0393, 0.2237, 0.9313], ["As", "36f", 0.0633, 0.1988, 0.3117]], "relaxed_in": "r²SCAN+rVV10", "starting_structure": "a measured one from the Crystallography Open Database"}, "ground_state": {"method": "r²SCAN+rVV10", "program": "dft", "energy_above_hull_meV_per_atom": 0, "magnetic_order": "none"}, "notes_on_the_results": {"notes": ["By Löwdin's projections, As1's p orbital along the axis of Vzz holds 1.45 electrons, and the two across it 1.28 each on average; As2's p orbital along the axis of Vzz holds 1.43 electrons, and the two across it 1.27 each on average; As3's p orbital along the axis of Vzz holds 1.37 electrons, and the two across it 1.29 each on average. These counts move charge from anions to cations, so they compare only between sites with like neighbours, and to about 0.03 electron. In our tests an imbalance of under 0.2 electron followed the gradient poorly."]}, "run_times": {"this_property": ["r²SCAN+rVV10 single point with electric field gradients (66 atoms, 3×3×3 k-mesh): 44 s on 16 vCPUs (AMD EPYC).", "r²SCAN+rVV10 single point (66 atoms, 3×3×3 k-mesh): 1.8 min on 16 vCPUs (AMD EPYC).", "Together these used 40 vCPU-minutes."]}}